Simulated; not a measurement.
{"formula": "RhPTe", "space_group": "Pca2_1", "property": "effective masses", "method": {"name": "r²SCAN without spin–orbit coupling or phonons, as the bare bands' conductivity masses, averaged over each edge's carriers at 300 K", "program": "The DFT code and BoltzTraP2 26.3.1", "known_error": "We have no test on the edges of a gap that may lie between d levels, whose masses depend strongly on the functional."}, "notes": ["A carrier's mass is the harmonic mean over directions.", "The distance to the next band is the least at one k-point, among the states within 0.1 eV of the edge.", "Spin–orbit coupling on its heavy atoms can change the masses markedly.", "Coordinates of k are in the reciprocal axes of the conventional cell."], "caution": "The crystal's structure or ground state is in some doubt; see the notes after the results.", "values": {"electron_mass_mₑ": 1.1, "electron_masses_by_direction_mₑ": {"along a": 0.97, "along b": 1.2, "along c": 1.2}, "electron_density_of_states_mass_mₑ": 1.6, "effective_density_of_conduction_states_at_300_K_per_cm3": 5e+19, "conduction_bottom_at": "near k = (0, 0.13, 0)", "distance_to_the_next_conduction_band_eV": 0.12, "hole_mass_mₑ": 0.36, "hole_masses_by_direction_mₑ": {"along b": 0.29, "along a": 0.29, "along c": 0.68}, "hole_density_of_states_mass_mₑ": 0.96, "effective_density_of_valence_states_at_300_K_per_cm3": 2.4e+19, "valence_top_at": "near k = (0.39, 0.37, 0)", "distance_to_the_next_valence_band_eV": 0.2}, "structure": {"cell": {"a": 6.064, "b": 6.105, "c": 6.059}, "sites": [["Rh", "4a", 0.0196, 0.2226, 0], ["P", "4a", 0.1216, 0.1184, 0.3709], ["Te", "4a", 0.1162, 0.6417, 0.1094]], "relaxed_in": "r²SCAN", "starting_structure": "a calculated one from the Alexandria database"}, "ground_state": {"method": "r²SCAN", "program": "dft", "energy_above_hull_meV_per_atom": 23, "magnetic_order": "none"}, "notes_on_the_results": {"notes": ["The remaining notes are on the crystal's structure and ground state.", "The crystal lies 23 meV per atom above another structure of this formula, one from Alexandria in space group Pbca.", "Without spin–orbit coupling, a narrow gap in r²SCAN of a compound of Sb, Te, Hg or Tl can be too wide as well as too narrow."]}, "run_times": {"this_property": ["r²SCAN single point with band energies, 2 runs (12 atoms, 96 k-points): 13 s (bands at 2 k-points) and 29 s (bands at 54 k-points) on 4 vCPUs (AMD EPYC).", "r²SCAN single point with band energies, 5 runs (12 atoms, 96 k-points): from 22 s (bands at 320 k-points) to 28 s (bands at 251 k-points) on 16 vCPUs (AMD EPYC), summing to 2.0 min.", "BoltzTraP2, band interpolation and Boltzmann transport (12 atoms, 8 bands, 782 irreducible k-points): 25 s on 4 vCPUs (AMD EPYC).", "Together these used 37 vCPU-minutes."]}}